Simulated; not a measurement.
{"formula": "K2ZnSbH", "space_group": "P2_1/m", "property": "Mössbauer parameters", "of": {"nucleus": "121Sb"}, "method": {"name": "r²SCAN+rVV10", "program": "dft", "known_error": "In our tests its isomer shifts missed 16 measured ones by 0.5 mm/s on average, and its quadrupole couplings missed 83 measured ones of various elements, three of them Sb's, by 10% in the median."}, "notes": ["The parameters are for atoms at rest. Velocities are for the γ ray of 37.13 keV. The coupling is eQVzz, for the ground level's tabulated quadrupole moment Q of −543 mb (Stone, IAEA, INDC(NDS)-0833, 2021).", "The isomer shift is against InSb, from the density at the nucleus by a straight line that is fitted to the measured shifts of 16 sites. In our tests that line put InSb itself at +0.47 mm/s, and not at zero. How well it ranks similar crystals hasn't been tested.", "Spin–orbit coupling is left out, which can move the gradients at and beside Sb. In our tests it moved some heavy elements' by next to nothing, and Bi's in Bi₂Se₃ by over half.", "The remaining notes are on the crystal's structure and ground state.", "The gap in r²SCAN+rVV10 is typically 20 to 30% too narrow, by our tests."], "values": {"sites": {"Sb": {"isomer_shift_mm_per_s": 1.14, "quadrupole_coupling_mm_per_s": -4.91, "Vzz_1e21_V_per_m2": 11.2, "asymmetry": 0.41, "Vzz_axis": "along b"}}}, "structure": {"cell": {"a": 7.016, "b": 4.444, "c": 9.573, "beta": 108.65}, "sites": [["K", "2e", 0.1956, 0.25, 0.4032], ["K", "2e", 0.2169, 0.25, 0.959], ["Zn", "2e", 0.5533, 0.25, 0.7632], ["Sb", "2e", 0.6498, 0.25, 0.2867], ["H", "2e", 0.8043, 0.25, 0.8323]], "relaxed_in": "r²SCAN+rVV10", "starting_structure": "a calculated one from the Alexandria database"}, "ground_state": {"method": "r²SCAN+rVV10", "program": "dft", "energy_above_hull_meV_per_atom": 21, "magnetic_order": "none"}, "notes_on_the_results": {"notes": ["By Löwdin's projections, Sb's valence shell holds 1.76 s and 4.70 p electrons, of which the p orbital along the axis of Vzz holds 1.45 electrons, and the two across it 1.63 each on average. These counts move charge from anions to cations, so they compare only between sites with like neighbours, and to about 0.03 electron. In our tests an imbalance of under 0.2 electron followed the gradient poorly. In a few test crystals an s electron was worth about −19 mm/s of shift, and a p electron +1."]}, "run_times": {"this_property": ["r²SCAN+rVV10 single point with electric field gradients (10 atoms, 140 k-points): 6 s on 16 vCPUs (AMD EPYC).", "r²SCAN+rVV10 single point (10 atoms, 140 k-points): 11 s on 16 vCPUs (Intel Xeon).", "Together these used 4.5 vCPU-minutes."]}}